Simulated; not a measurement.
{"formula": "CaMg4Ga", "space_group": "Pmma", "property": "relaxed structure and formation energy", "method": {"name": "r²SCAN", "program": "dft", "known_error": "On alloys and other crystals with few anions or none in our tests, it missed measured formation enthalpies by 0.05 eV per atom and volumes by 1.5% on average. Its competing phases and elements may have used any of our builds. Put on one zero, their energies agreed within 0.13 meV per atom in nine of ten, but about one magnetic run in fifty ended in another state."}, "notes": ["A learned potential took the relaxation's first steps, and DFT finished it. No distortion of lower symmetry was looked for, except any that an order of spins or orbitals brings, so the crystal may be unstable against one.", "The hull is built from a list of measured and predicted phases of these elements, in the same method. Most of those were relaxed by a learned potential and then loosely by DFT, which in a few left the potential's cell as it was.", "The states at the Fermi level are averaged over about 0.1 eV.", "A label such as Mg1 counts that element's sites, in the structure's order.", "The formation energy is relative to fcc Ca, hcp Mg and α-Ga.", "Our list of phases has no other structure of this formula, so none was compared."], "values": {"formation_energy_eV_per_atom": -0.164, "energy_above_hull_meV_per_atom": 36, "cohesive_energy_eV_per_atom": 2.13, "band_gap_eV": 0.0, "states_at_fermi_level_per_eV_per_atom": 0.35, "unenhanced_sommerfeld_coefficient_mJ_per_K2_per_mol_of_atoms": 0.81, "density_g_per_cm3": 2.36, "volume_Å3_per_atom": 24.26, "magnetic_order": "none", "dimensions_of_bonding": 3, "is_polar": false, "nearest_neighbours_Å": {"Mg–Ga": 2.7, "Ca–Ga": 3.05}, "neighbours": {"Ca": "1 Ga at 3.05 Å and 12 Mg at 3.48 to 3.70 Å", "Mg1": "2 Ga at 2.70 Å (180° apart), 8 Mg (4 at 3.08 and 4 at 3.28 Å) and 2 Ca at 3.70 Å", "Mg2": "2 Ga at 2.99 Å, 8 Mg (4 at 3.08, 2 at 3.14 and 2 at 3.33 Å) and 2 Ca at 3.48 Å [distorted cuboctahedron]", "Mg3": "2 Ga at 2.82 Å (103° apart), 6 Mg at 3.14 to 3.33 Å and 4 Ca (2 at 3.51 and 2 at 3.61 Å)", "Ga": "8 Mg (2 at 2.70, 4 at 2.82 and 2 at 2.99 Å) and 1 Ca at 3.05 Å"}, "lowest_mixture_of_other_formulas": [{"formula": "CaMg2Ga", "space_group": "Cmcm", "share_of_atoms": 0.667, "formation_energy_eV_per_atom": -0.301, "structure_is_from": "Alexandria"}, {"formula": "Mg", "share_of_atoms": 0.333}], "energy_above_that_mixture_meV_per_atom": 36}, "structure": {"cell": {"a": 8.489, "b": 4.423, "c": 7.752}, "sites": [["Ca", "2e", 0.25, 0, 0.3909], ["Mg", "2a", 0, 0, 0], ["Mg", "2f", 0.25, 0.5, 0.0436], ["Mg", "4j", 0.0609, 0.5, 0.6953], ["Ga", "2e", 0.25, 0, 0.7848]], "relaxed_in": "r²SCAN", "before_relaxation": {"source": "a calculated one from the Alexandria database", "space_group": "Pmma", "cell": {"a": 8.618, "b": 4.389, "c": 7.775}, "sites": [["Ca", "2e", 0.25, 0, 0.3891], ["Mg", "2a", 0, 0, 0], ["Mg", "2f", 0.25, 0.5, 0.0459], ["Mg", "4j", 0.0587, 0.5, 0.6927], ["Ga", "2e", 0.25, 0, 0.7848]]}}, "notes_on_the_results": {"notes": ["No moments survive from a start with parallel spins."]}, "run_times": {"relaxation_and_ground_state": ["The learned potential PET-MAD, first guess at the structure, which DFT may not use (12 atoms): 12 s on 4 vCPUs (AMD EPYC).", "r²SCAN single point, 3 runs (12 atoms): from 12 s (108 k-points, light settings) to 22 s (108 k-points, spin-polarised, light settings) on 4 vCPUs (AMD EPYC), summing to 56 s.", "r²SCAN single point (12 atoms, 320 k-points): 9 s on 16 vCPUs (AMD EPYC).", "r²SCAN relaxation (12 atoms, 144 k-points, 6 steps): 13 s on 16 vCPUs (AMD EPYC).", "r²SCAN single point with band energies (12 atoms, 160 k-points, bands at 158 k-points): 10 s on 16 vCPUs (AMD EPYC).", "Together these used 13 vCPU-minutes."]}}